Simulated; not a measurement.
{"formula": "LaMg3Al8", "space_group": "P3m1", "property": "Bader charges", "method": {"name": "r²SCAN, with Bader's analysis of the density", "program": "our DFT code", "known_error": "In our tests on over 100 crystals, our DFT code's and VASP's mean charges of an element differed by 0.01 e in the median, and by about 0.3 e at most, in perchlorates, where our DFT code's match a calculation with all the electrons."}, "notes": ["Sites are numbered by element in the order of the structure's list, and are given only where an element's atoms differ by 0.05 e or more.", "A Bader charge is not an oxidation state: in a salt it's usually smaller, and in an alloy it also counts how the atoms share the space.", "Our own script averages the atoms' charges, and gives any maximum of the density on a bond between two like atoms of a non-metal or metalloid to those atoms.", "Electrons between the atoms, as in an electride, count as an atom's unless the density has a maximum there."], "structure": {"cell": {"a": 5.545, "c": 8.787}, "sites": [["La", "1a", 0, 0, 0], ["Mg", "1a", 0, 0, 0.3798], ["Mg", "1b", "1/3", "2/3", 0.4997], ["Mg", "1b", "1/3", "2/3", 0.8574], ["Al", "1c", "2/3", "1/3", 0.4432], ["Al", "1c", "2/3", "1/3", 0.9361], ["Al", "3d", 0.4961, 0.5039, 0.1937], ["Al", "3d", 0.8377, 0.1623, 0.6811]], "relaxed_in": "r²SCAN", "starting_structure": "a calculated one from the Alexandria database"}, "values": {"mean_charges_e": {"La": 0.99, "Mg": 1.5, "Al": -0.69}, "charges_of_unlike_sites_e": {"Mg1": 1.53, "Mg2": 1.5, "Mg3": 1.47, "Al1": -0.79, "Al2": -0.48, "Al3": -0.59, "Al4": -0.82}, "mean_basin_volumes_Å3": {"La": 23.4, "Mg": 7.5, "Al": 23.5}}, "ground_state": {"method": "r²SCAN", "program": "our DFT code", "energy_above_hull_meV_per_atom": 25, "magnetic_order": "none"}, "run_times": {"this_property": ["Our DFT code, r²SCAN single point with Bader charges (12 atoms, 450 k-points): 33 s on 4 vCPUs (AMD EPYC)."]}}